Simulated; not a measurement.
{"formula": "Y3Ni4Ge4", "space_group": "Immm", "property": "electric field gradients and quadrupole couplings", "method": {"name": "r²SCAN", "program": "our DFT code", "known_error": "In our tests on 74 crystals, 83 quadrupole couplings of various elements lay typically 10% from the measured ones, and within 25% four times in five, though small ones can be far off."}, "notes": ["The gradients are for atoms at rest. Vzz is the tensor's principal value of largest size. A coupling is the size of eQVzz/h, for the isotope's tabulated quadrupole moment Q (Stone, IAEA, INDC(NDS)-0833, 2021). A site's number counts its element's sites in the structure's order."], "caution": "Some of these results are doubtful; see the notes after them.", "values": {"sites": {"Y1": {"Vzz_1e21_V_per_m2": 2.4, "asymmetry": 0.11}, "Y2": {"Vzz_1e21_V_per_m2": -1.5, "asymmetry": 0.27}, "Ni1": {"Vzz_1e21_V_per_m2": 0.36, "asymmetry": 0.31, "isotope": "61Ni", "quadrupole_coupling_size_MHz": 1.41, "highest_NQR_line_MHz": 0.717}, "Ni2": {"Vzz_1e21_V_per_m2": 3.76, "asymmetry": 0.83, "isotope": "61Ni", "quadrupole_coupling_size_MHz": 14.7, "highest_NQR_line_MHz": 8.16}, "Ge1": {"Vzz_1e21_V_per_m2": -8.82, "asymmetry": 0.72, "Vzz_axis": "along b", "isotope": "73Ge", "quadrupole_coupling_size_MHz": 41.8, "highest_NQR_line_MHz": 6.66}, "Ge2": {"Vzz_1e21_V_per_m2": 1.43, "asymmetry": 0.28, "Vzz_axis": "along b", "isotope": "73Ge", "quadrupole_coupling_size_MHz": 6.78, "highest_NQR_line_MHz": 1.12}}}, "structure": {"cell": {"a": 3.982, "b": 4.083, "c": 23.499}, "sites": [["Y", "2a", 0, 0, 0], ["Y", "4j", 0.5, 0, 0.3506], ["Ni", "4i", 0, 0, 0.2498], ["Ni", "4j", 0.5, 0, 0.0979], ["Ge", "4i", 0, 0, 0.4468], ["Ge", "4j", 0.5, 0, 0.1967]], "relaxed_in": "r²SCAN", "starting_structure": "a guess, made by putting other elements into another crystal's structure, and relaxing or resizing it with learned potentials"}, "ground_state": {"method": "r²SCAN", "program": "our DFT code", "energy_above_hull_meV_per_atom": 8, "magnetic_order": "none"}, "notes_on_the_results": {"notes": ["By Löwdin's projections, Ge1's p orbital along the axis of Vzz holds 1.17 electrons, and the two across it 1.05 each on average; Ge2's p orbital along the axis of Vzz holds 1.10 electrons, and the two across it 1.11 each on average. These counts move charge from anions to cations, so they compare only between sites with like neighbours, and to about 0.03 electron. In our tests an imbalance of under 0.2 electron followed the gradient poorly.", "The gradient at Ni1 and Ni2 is less sure than the known error says. In our repeats of gradients over 0.3 × 10²¹ V/m² that passed our other checks, our DFT code's and VASP's sizes differed by over a quarter at 17 of 48 sites of Ni and 12 of 44 of Ir, against 4% of all others.", "At Y1, Y2, Ni1 and Ni2, a coarser mesh of k-points may change the gradient by up to a quarter, or by 0.04 × 10²¹ V/m² where it is small.", "Where the asymmetry is near 1, Vzz's sign and axis say little."]}, "run_times": {"this_property": ["Our DFT code, r²SCAN single point with electric field gradients, 2 runs (11 atoms): 9 s (560 k-points) and 21 s (1,024 k-points) on 16 vCPUs (AMD EPYC).", "Our DFT code, r²SCAN single point (11 atoms, 560 k-points): 19 s on 16 vCPUs (AMD EPYC).", "Together these used 13 vCPU-minutes."]}}